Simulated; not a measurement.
{"material": "amorphous Ta₅₁Ti₄₉ oxide", "nominal_atomic_percent": {"O": 69.28, "Ta": 15.67, "Ti": 15.05}, "how_its_cells_were_made": "The learned potential PET-MAD-S 1.6 cooled 6 melts of about 102 atoms (starting temperature 3700 to 4200 K) at 81 to 93 K/ps, with its pressure corrected to DFT's, to 45% of their starting temperature, and then to 300 K in a few ps. VASP, in r²SCAN+rVV10 without spin, then relaxed each glass's atoms and volume at 0 K. Springs kept the hot anions from pairing. So fast a quench leaves more disorder than a real glass has, and the composition may really crystallise or unmix.", "cell": "Number 1 of 6. One cell's values scatter about the glass's.", "atoms_in_the_cell": {"O": 70, "Ta": 16, "Ti": 15}, "structure": {"method": "A learned potential's quench, last relaxed in r²SCAN+rVV10 by our DFT code.", "cubic_cell_side_angstrom": 10.955, "positions_angstrom": {"O": [[6.74, 6.75, 2.66], [9.6, 0.32, 2.45], [4.48, 3.78, 7.19], [0.19, 9.24, 2.8], [0.82, 0.21, 0.62], [4.49, 9.92, 9.06], [7.08, 9.29, 9.37], [9.47, 2.8, 3.67], [5.22, 1.76, 5.52], [6.63, 8.37, 4.79], [2.69, 5.1, 1.43], [0.69, 6.31, 0.18], [2.39, 8.25, 7.69], [1.86, 5.72, 6.15], [4.72, 8.23, 2.3], [2.1, 7.31, 2.46], [3.22, 8.0, 10.76], [10.06, 3.58, 8.08], [9.57, 1.38, 6.15], [5.04, 1.61, 8.63], [1.08, 4.4, 3.26], [2.59, 0.21, 5.81], [7.74, 3.72, 9.87], [9.45, 5.42, 9.79], [5.89, 5.33, 5.45], [6.52, 3.3, 4.08], [6.74, 0.62, 10.66], [7.36, 9.55, 1.42], [8.4, 5.25, 3.89], [7.41, 3.37, 6.91], [2.25, 4.1, 8.45], [9.03, 2.2, 0.49], [9.99, 4.96, 1.82], [10.67, 4.32, 5.67], [6.62, 5.54, 8.61], [0.67, 8.63, 9.81], [6.18, 10.53, 6.91], [5.59, 10.45, 3.46], [2.65, 2.93, 4.63], [4.99, 4.04, 10.1], [4.09, 8.81, 5.33], [8.54, 6.16, 7.32], [10.55, 6.63, 3.35], [9.31, 10.3, 10.78], [10.22, 10.65, 7.93], [9.19, 8.02, 9.23], [1.03, 2.34, 6.96], [7.62, 0.59, 4.9], [9.63, 10.06, 5.12], [0.42, 6.22, 8.15], [7.88, 0.79, 8.17], [2.49, 10.51, 3.03], [2.79, 2.15, 10.09], [7.73, 5.01, 1.07], [1.87, 10.66, 9.13], [0.28, 3.6, 0.02], [4.48, 4.79, 3.18], [1.36, 8.6, 5.03], [7.21, 1.37, 2.39], [8.6, 8.22, 3.35], [4.4, 2.16, 2.78], [9.24, 7.45, 0.8], [7.04, 7.12, 10.32], [0.44, 0.98, 4.11], [10.44, 7.49, 5.99], [8.02, 8.85, 6.97], [1.96, 2.34, 1.77], [0.02, 1.45, 9.54], [5.09, 5.99, 0.69], [5.69, 7.68, 7.54]], "Ta": [[8.18, 0.62, 0.99], [6.08, 0.06, 8.95], [3.01, 3.54, 2.85], [3.95, 3.13, 8.91], [9.41, 4.04, 0.17], [8.66, 6.49, 2.38], [8.27, 10.73, 6.62], [3.65, 7.05, 1.29], [0.96, 5.88, 1.98], [7.42, 7.47, 8.3], [10.29, 8.48, 4.38], [5.81, 1.4, 3.77], [6.42, 8.79, 2.97], [0.88, 4.53, 7.3], [6.45, 5.28, 10.56], [8.3, 4.48, 8.12]], "Ti": [[0.08, 10.44, 9.62], [5.66, 8.88, 6.21], [1.64, 1.63, 5.34], [1.28, 2.02, 0.05], [6.24, 5.1, 3.77], [2.81, 9.15, 9.22], [9.33, 1.07, 4.15], [8.24, 8.75, 10.78], [10.7, 7.02, 9.74], [1.26, 7.38, 6.55], [2.74, 9.76, 4.65], [0.75, 10.87, 2.43], [5.82, 3.48, 6.02], [10.42, 1.65, 7.77], [10.13, 4.42, 4.01]]}}, "density": {"method": "The volume that VASP's r²SCAN+rVV10 gave after the learned potential's quench.", "known_error": "It was 4% from the measured density (root mean square) in 45 oxide glasses and dense films.", "g_per_cm3": 5.98}, "thermal_conductivity": {"method": "Calculated by the harmonic theory of Allen and Feldman, in r²SCAN+rVV10 without spin, by our plane-wave PAW DFT code. That relaxed the cell's atoms again at its volume, to 0.003 eV/Å, and found its force constants by perturbation theory, at 500 eV and Γ. They were interpolated to 4×4×4 wavevectors, with the long-ranged forces of the Born charges. A mode's diffusivity sums its couplings to the others by the heat flux, and we gave that sum's delta function a Gaussian's standard deviation of 1.1 meV, which is four spacings of the lower half of the modes. The modes have Bose–Einstein statistics, and the structure is frozen at every temperature. Anharmonicity, the long free paths of sound waves, any electrons' heat and a film's interfaces are left out.", "known_error": "It usually reads low, and it failed its check on films. For about 55 bulk oxide glasses at room temperature, it gave a median 0.8 of the measured value, and 0.65 to 1.1 for eight in ten. About a quarter of those were measured as diffusivities, which we multiplied by our own heat capacities. For 19 oxide and nitride films the median was 0.8 too, but that range was 0.5 to 1.6, and it predicted the changes between one laboratory's films no better than assuming none. In–Zn and In–Ga–Zn oxides read 0.45 to 0.75, and no oxide of Hf or Zr could be checked. Other temperatures are nearly unchecked, and the cold values can be much lower still, as Si₃N₄'s was at 100 K.", "at_300_k_w_per_m_k": 0.782, "along_x_y_and_z_at_300_k_w_per_m_k": [0.781, 0.798, 0.767], "by_temperature_w_per_m_k": {"100 K": 0.378, "150 K": 0.528, "200 K": 0.639, "250 K": 0.721, "300 K": 0.782, "400 K": 0.862, "500 K": 0.908, "600 K": 0.937}}, "dielectric_response": {"method": "Perturbation theory in r²SCAN+rVV10 by our DFT code, on a shifted 2×2×2 mesh, with the ions' part from the harmonic modes at Γ. One soft mode can dominate that part in a cell.", "known_error": "These weren't themselves checked against measurements. In 356 oxide cells both constants were a median 2% above those of a method in VASP, whose static constant erred by about 25% against measured oxides. That one was 1.6 to 1.8 times too high for five of nine films with much La or Zr, and only 0.4 to 0.6 of the four highest measured constants, those of Nb₂O₅, SrTa₂O₆, LaLuO₃ and a bismuth borate.", "electronic_dielectric_constant": 4.73, "static_dielectric_constant": 24.1, "mean_born_charges_e": {"O": -2.58, "Ta": 6.51, "Ti": 5.09}}, "run_times": ["r²SCAN+rVV10 relaxation, perturbation theory with a field and Allen–Feldman sums in our DFT code (101 atoms): 887 s on 16 vCPUs (AMD EPYC)."]}